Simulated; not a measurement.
{"film": "amorphous In–Ga–Sn–Zn oxide (In:Ga:Sn:Zn = 2:1:1:2)", "defect": "a proton", "series": "Protons in whole cells of amorphous oxides, from film to film", "method": "Plane-wave PAW DFT in our DFT code, at the one k-point (¼, ¼, ¼) and at the film's own fixed lattice. r²SCAN found the structures, with the middle of a smooth cutoff at 330 eV in the searches and then at 540 eV. HSE06, DD-PBE0 and HISS are single points at those structures, at 510 eV. DD-PBE0 has 1/ε∞ = 0.259 of exact exchange, by the film's calculated ε∞, and HISS is a double range-separated hybrid. An even number of electrons was relaxed without spin, and then tested for a lower magnetic state in r²SCAN, but not in the hybrids. \"HSE06, relaxed\" has each structure converged again in HSE06. The search alone was at the k-point (½, ½, ½). A site is named by the metals about its O in the perfect film. The proton was relaxed from three starts on every O, and from more on the lower ones, with no anneal of the film. The hydride was relaxed in holes throughout the cell, and again about the lowest. A minimum or a hop wasn't kept if its atoms that move over 0.5 Å are 20 or more, and form a chain across the cell, and so join their own images. A glass can relax for good when it's disturbed. So at low or limiting minima the defect was undone and the film relaxed, and any gain of over 0.05 eV was added back there, and at each minimum that is nearer to that film than to the first. That test can miss a gain, so a low site may still owe some of its depth to one. It can also find a gain that a form hadn't taken, which puts that form too high. H⁻ was also searched at a few single sites of the same cell, at (¼, ¼, ¼) and with its hops. The lowest of those forms count too where, after tests for a chain and for a gain, they lie clearly under the others in r²SCAN or in a hybrid's single point. At −1, H was also searched throughout the cell as a hydroxyl beside two electrons that metals trap, mostly by drawing two metals together as the O between them made way, or by making room for a lone pair on any Sn, Sb or Ge. That search was at (¼, ¼, ¼), and passed over any form whose undoing left the glass itself lower. Each such form has its own correction for images. It had no hops, so how fast it arises is unknown. Hops between those minima were then tried in rounds, the likeliest to carry the flow first, by nudged elastic bands or from guessed saddles, and each saddle was converged and relaxed down both sides. It gets the lesser of their gains, and lies no lower than either. A converged elastic band also joins its own ends, at its top, and a low one that failed to was run longer, with twice the images. A band can step over a narrow saddle or a gain, or pass through a minimum or a hop that spans the cell, and so may join its ends too low. The search paired only minima whose O lie within 3.5 Å in the perfect film, and tried at most two hops between two O. But the film can shift two O together, so a last stage also allowed pairs whose O lie further apart, and any hop that was guessed to be low. It tried those that were likely to lower the way across, in up to six rounds. The long-range barrier is the top of the lowest way that was found from a site to its own periodic image, over the cell's lowest site, without the zero-point energy. The diffusivity D is that of one defect in equilibrium on the whole periodic network, as the mean of three axes. The search aims at the lowest way in any direction, so D is often that of one channel, which repeats from cell to cell. Rates are from harmonic transition-state theory with quantum modes and no thermal expansion, times Skodje and Truhlar's tunnelling factor for a parabolic barrier. A prefactor is one saddle's rate divided by exp(−barrier/kT), so it includes the zero-point energy, which the barrier leaves out. Every method's rate has r²SCAN's prefactor, in which any other mode within 15 cm⁻¹ of zero counts as 15. The modes are the whole cell's, at the search's settings. A site's share of the time includes its vibrations' free energy, and a rate from the lowest site counts only for that site's share. Only the sites and saddles that matter most were converged at 540 eV, and have their own hybrids and modes. The rest keep the search's energies, moved as those moved on average, though a hybrid can reorder them by a few tenths of an eV. A step's free energy is never taken as lower than that of either end. Where unconverged minima more than halved D in that way, the weightiest were converged too. A missed hop would make D too low, and a missed deeper site too high. A real film also has rarer and deeper sites than one cell, and other defects that trap, so fewer defects should move more slowly there. A formation energy has the Fermi level at the same method's conduction edge, with the atoms at rest, counts O from ½O₂ and H from ½H₂, and has Kumagai and Oba's correction for a charge's images, as the mean over the cell's converged structures at that charge. The level is the Fermi level at which the lowest forms that were found at the two charges tie, wherever they lie in the cell. It's counted from that edge, so one in the gap is negative. D at the edge is for the Fermi level at the conduction edge, if the proton freely becomes the cell's lowest hydride or, where that was searched, its lowest hydroxyl beside two trapped electrons, which are assumed not to move. It counts H's own three modes in each. A hydride can in fact hop, which may raise it by several decades where the (+1/−1) level is in the gap, while a lower form at −1 would lower it. A metal counts as bonded to O and to H within 2.65 and 2.45 Å for In, 2.35 and 2.2 Å for Ga, 2.6 and 2.35 Å for Sn and 2.5 and 2.25 Å for Zn. A bond to O is broken or made if it passes that by 0.15 Å on both sides.", "film's_making": "The film is modelled by 6 cubic and periodic cells of 145 atoms, with no surface and no hydrogen of their own. They're fully oxidised (In at +3, Ga at +3, Sn at +4, Zn at +2), so no cation dopes them, and they have no carriers. A learned potential cooled each from a melt, at 30 K/ps from 1,900 to 700 K, at no pressure. Its cations began mixed at random, and cells so small can't show whether they would separate. 1 more of this film's cells was dropped for beginning to crystallise. r²SCAN relaxed the cells to zero pressure, though a cube keeps a shear stress, mostly of 1 to 2 GPa, and aged them: it put a vacancy (neutral, and +2) or a proton at each O, or a hydride beside each metal atom, relaxed, undid that and relaxed again, and kept forms that were over 0.04 eV lower with no O–O or metal–metal bond. A wider search can still find lower ones. A sputtered or ALD film isn't made so, and its structure may differ.", "known_errors": "The following tests are of the same methods in amorphous In–Ga–Zn oxides, and not in this film. In six cells of different compositions, r²SCAN's search went on with more starts at every O and about 70% more hops, but within its limits on which minima it pairs. That moved the barrier by at most 0.04 eV (3%), and D at 300 °C by at most 0.4 of a decade. An anneal by a learned potential, of 32 ps at up to 900 K, then led to a deeper site in two, by 0.12 and 0.18 eV (9 and 15% of the barrier, and about a decade in D), or in all six, by up to 0.5, if changes that span the cell count. In 14 cells the lowest site and the two weightiest saddles were converged again in a cell eight times as large, in r²SCAN at the lower cutoff and with no new search. The heights of 27 saddles moved by 0.12 eV (root mean square; 9% of the mean barrier), and by up to 0.3, while 1 didn't converge. None of those cells was of lowered density. Some of a site's depth in a hybrid may be a gain of the film's that r²SCAN lacks. The remaining tests were of single hops in such films. At the full cutoff and with opposite finite differences, 12 hops' r²SCAN prefactors moved by 0.08 of a decade (root mean square; 20%), but the harmonic approximation itself wasn't tested. At the same structures, 31 r²SCAN barriers differed in VASP by 0.05 eV (root mean square; 6%). Against the RPA at the same structures, 36 barriers of defects with H were on average 12% lower in r²SCAN, and 7 to 8% in HSE06 and DD-PBE0, while HISS's scattered by 12%. For 24 of bare vacancies, the root mean square difference was 5% in HSE06 and DD-PBE0, 10% in r²SCAN and 14% in HISS.", "lab_check": "Nothing that this method gives for defects in this film has been checked against measurements. Against six measured amorphous oxides with Sn or Mg, HSE06's gaps were on average 31% too narrow, and HISS's and DD-PBE0's 12 and 15% off (root mean squares). What follows is of the same method in oxides of In, Ga and Zn alone. For H⁺ in crystalline In₂O₃, HSE06's diffusivity at 450 °C was 6 times the measured one, within our bar of 30 times, but its activation energy was 44% (0.21 eV) too high, which misses our bar of 25%. In amorphous InGaZnO₄, HSE06's diffusivity (a geometric mean of eight cells) was off from four measured ones by a factor of 12 (from the logarithms' root mean square), within the bar of 30, being about 12 times too low at 100 °C and 19 times too high at 400. Its activation energy was 54% (0.44 eV) over the slope through those four, which misses the bar of 25%, and the other methods' were 46 to 68% over. The search was widened after the first comparison, in which HSE06 had a factor of 14 and 61%. The four are from one study, by way of a later paper's figure, of films rich in H whose ratio we took to be 1:1:1, and don't lie on one line: deuterium's slope up to 200 °C is 0.89 eV, and H's from 300 °C is 1.29. In crystalline ZnO, where we set no bar as measured slopes disagree, HSE06's diffusivity at 300 °C was about 85 times two measured ones, which traps may lower. Models of films' anneals and transistors' drift that were built on like calculations have missed their tests against measurements.", "cell": {"name": "cell 3", "atoms": "In20 Ga10 Sn10 Zn20 O85", "side_Å": 12.19, "film's_density_g/cm³": 6.36, "defects_per_cm³": "6e+20"}, "search": "387 relaxations and 368 tried hops (8 of them in the last stage) gave 299 minima and 272 saddles that were kept. Of those, 8 sites and 12 tops were converged at 540 eV and kept, which in r²SCAN at 300 °C have 93% of the defect's time and 74% of the resistance. The main ones are given.", "lowest_sites": [{"site": "O 67 (In2Zn)", "hydrogen": [{"nearest_O_Å": 0.996, "next_O_Å": 1.72, "between_those_O_Å": 2.7, "nearest_O's_metals": "Zn at 2.03 Å (4 O), In at 2.27 Å (6 O), In at 2.39 Å (6 O)", "Bader_charge_e": 0.61}], "film's_change": {"furthest_move": "In by 0.32 Å"}, "over_the_lowest_eV": {"r²SCAN": 0.0, "HSE06": 0.0, "DD-PBE0": 0.0, "HISS": 0.07, "HSE06, relaxed": 0.0}, "share_of_the_defect's_time_in_r²SCAN": {"100 °C": "22%", "400 °C": "8%"}}, {"site": "O 98 (InZn2)", "hydrogen": [{"nearest_O_Å": 0.97, "next_O_Å": 2.54, "between_those_O_Å": 2.82, "nearest_O's_metals": "Zn at 2.03 Å (4 O), Zn at 2.06 Å (4 O), In at 2.19 Å (6 O)", "Bader_charge_e": 0.58}], "film's_change": {"furthest_move": "O by 0.33 Å", "bonds_broken": "1 Ga–O"}, "over_the_lowest_eV": {"r²SCAN": 0.04, "HSE06": 0.08, "DD-PBE0": 0.08, "HISS": 0.18, "HSE06, relaxed": 0.07}, "share_of_the_defect's_time_in_r²SCAN": {"100 °C": "40%", "400 °C": "27%"}}, {"site": "O 99 (In2GaZn)", "hydrogen": [{"nearest_O_Å": 0.973, "next_O_Å": 2.08, "between_those_O_Å": 2.72, "nearest_O's_metals": "Zn at 2.09 Å (4 O), In at 2.29 Å (6 O), In at 2.29 Å (6 O)", "Bader_charge_e": 0.58}], "film's_change": {"furthest_move": "Ga by 0.35 Å", "bonds_broken": "1 Ga–O"}, "over_the_lowest_eV": {"r²SCAN": 0.09, "HSE06": 0.05, "DD-PBE0": 0.04, "HISS": 0.0, "HSE06, relaxed": 0.05}, "share_of_the_defect's_time_in_r²SCAN": {"100 °C": "2%", "400 °C": "3%"}}], "lowest_way_across_in_r²SCAN": {"steps": 26, "sites": "O 119 (InSnZn2), O 110 (In2Sn), O 144 (InSnZn2), O 96 (InGa2), O 142 (In2Ga), O 131 (GaSnZn), O 95 (InGaZn), O 136 (In2Ga), O 97 (InGaSn), O 98 (InZn2), O 141 (Zn4), O 119 (InSnZn2)"}, "limiting_steps": [{"step": "the proton turns on its O", "top": "a saddle", "sites": ["InSnZn2"], "H_moves_Å": 2.21, "film's_change": {"furthest_move": "Zn by 0.32 Å"}, "hydrogen": [{"nearest_O_Å": 0.965, "next_O_Å": 2.36, "between_those_O_Å": 2.97, "nearest_O's_metals": "In at 2.16 Å (5 O), Sn at 2.17 Å (6 O), Zn at 2.48 Å (5 O)", "Bader_charge_e": 0.57}], "atoms_within_3.5_Å_of_the_moving_H_xyz": "H 0.00 0.00 0.00; O -0.73 -0.57 -0.27; Zn 2.06 -0.30 -0.57; O 1.74 -0.85 1.34; Zn -0.06 -1.58 1.89; O 1.81 1.63 -0.70; In -2.06 0.47 -1.62; O -1.32 -0.09 2.39; O -0.36 1.06 -2.61; Sn -1.11 -2.63 -0.83; Zn -1.88 1.61 1.67; O 0.26 -3.12 0.52; O -2.76 1.78 -0.17; O 0.82 1.65 2.75", "imaginary_wavenumber_cm⁻¹": 147, "over_the_lowest_site_eV": {"r²SCAN": 1.04, "HSE06": 1.08, "DD-PBE0": 1.08, "HISS": 1.15, "HSE06, relaxed": 1.09}, "prefactor_from_r²SCAN's_lowest_site_THz": {"100 °C": 92.0, "200 °C": 88.0, "300 °C": 88.0, "400 °C": 89.0}, "share_of_the_network's_resistance_in_r²SCAN": {"100 °C": "26%", "400 °C": "18%"}, "sets_the_barrier_in": ["r²SCAN", "HSE06", "HSE06, relaxed"]}, {"step": "the proton moves to another O", "top": "a saddle", "sites": ["InGaZn", "InZn3"], "H_moves_Å": 1.71, "film's_change": {"furthest_move": "Zn by 0.77 Å", "move_over_0.5_Å": "1 Zn and 1 O", "bonds_broken": "2 In–O, 1 Ga–O and 1 Zn–O", "bonds_made": "1 In–O and 1 Zn–O"}, "hydrogen": [{"nearest_O_Å": 1.199, "next_O_Å": 1.3, "between_those_O_Å": 2.47, "nearest_O's_metals": "Ga at 2.03 Å (6 O), Zn at 2.12 Å (4 O), In at 2.17 Å (5 O)", "Bader_charge_e": 0.6}], "atoms_within_3.5_Å_of_the_moving_H_xyz": "H 0.00 0.00 0.00; O -0.17 1.02 -0.60; O 0.29 -0.85 0.94; In 1.12 1.69 1.02; Zn -2.17 0.35 -0.81; Zn 1.91 -1.64 -0.08; O -1.23 -0.98 -2.06; O -0.64 1.47 2.24; Zn -0.55 -0.35 2.81; Zn -0.66 -2.67 0.95; O 2.85 0.73 0.04; Ga 0.25 2.47 -1.95; O 0.60 -3.11 -0.43; O 2.14 -1.20 -2.06; Zn 0.16 -2.51 -2.23; Ga 2.84 0.48 -1.82", "imaginary_wavenumber_cm⁻¹": 1145, "over_the_lowest_site_eV": {"r²SCAN": 1.16, "HSE06": 1.22, "DD-PBE0": 1.23, "HISS": 1.42, "HSE06, relaxed": 1.24}, "prefactor_from_r²SCAN's_lowest_site_THz": {"100 °C": 33000.0, "200 °C": 9500.0, "300 °C": 4700.0, "400 °C": 3100.0}, "share_of_the_network's_resistance_in_r²SCAN": {"100 °C": "24%", "400 °C": "4%"}}, {"step": "the proton moves to another O", "top": "a saddle", "sites": ["InGa2", "GaSnZn2"], "H_moves_Å": 2.16, "film's_change": {"furthest_move": "O by 0.48 Å", "bonds_broken": "1 Zn–O"}, "hydrogen": [{"nearest_O_Å": 1.223, "next_O_Å": 1.27, "between_those_O_Å": 2.49, "nearest_O's_metals": "Zn at 2.00 Å (5 O), Zn at 2.04 Å (4 O), Sn at 2.08 Å (5 O)", "Bader_charge_e": 0.61}], "atoms_within_3.5_Å_of_the_moving_H_xyz": "H 0.00 0.00 0.00; O -0.49 -0.93 0.62; O 0.32 1.07 -0.62; Ga -1.15 0.99 -1.73; Zn -1.43 0.47 1.76; O 0.35 1.19 2.19; O -2.17 1.28 0.07; Ga 0.70 2.33 0.75; O -1.66 -0.80 -1.80; Zn 0.78 -2.48 0.63; Sn -2.08 -1.95 -0.25; O 2.69 -1.34 0.84; O 2.63 1.96 0.51; O 2.29 0.78 -2.48; Ga 3.30 0.38 1.03", "imaginary_wavenumber_cm⁻¹": 1049, "over_the_lowest_site_eV": {"r²SCAN": 1.06, "HSE06": 1.08, "DD-PBE0": 1.09, "HISS": 1.33, "HSE06, relaxed": 1.08}, "prefactor_from_r²SCAN's_lowest_site_THz": {"100 °C": 1800.0, "200 °C": 620.0, "300 °C": 330.0, "400 °C": 220.0}, "share_of_the_network's_resistance_in_r²SCAN": {"100 °C": "20%", "400 °C": "11%"}}, {"step": "the proton moves to another O", "top": "a saddle", "sites": ["In2Sn", "InSnZn2"], "H_moves_Å": 1.06, "film's_change": {"furthest_move": "In by 0.38 Å", "bonds_broken": "1 In–O and 2 Zn–O", "bonds_made": "2 In–O"}, "hydrogen": [{"nearest_O_Å": 1.212, "next_O_Å": 1.23, "between_those_O_Å": 2.36, "nearest_O's_metals": "Sn at 2.05 Å (6 O), In at 2.11 Å (5 O)", "Bader_charge_e": 0.6}], "atoms_within_3.5_Å_of_the_moving_H_xyz": "H 0.00 0.00 0.00; O -0.28 0.83 -0.83; O -0.21 -0.56 1.07; In -2.06 0.52 0.26; Zn 1.85 -0.23 1.27; O 0.06 -2.57 -0.87; O 1.94 1.70 0.99; O 2.63 -0.69 -0.53; Sn -0.95 -2.52 0.92; Sn 0.09 1.09 -2.84; O -2.63 -1.54 0.19; Sn 1.88 -2.00 -1.77; In 1.00 3.13 -0.04; O 0.72 -1.07 -3.15", "imaginary_wavenumber_cm⁻¹": 996, "over_the_lowest_site_eV": {"r²SCAN": 1.03, "HSE06": 1.08, "DD-PBE0": 1.08, "HISS": 1.26, "HSE06, relaxed": 1.09}, "prefactor_from_r²SCAN's_lowest_site_THz": {"100 °C": 7100.0, "200 °C": 3200.0, "300 °C": 2000.0, "400 °C": 1400.0}, "share_of_the_network's_resistance_in_r²SCAN": {"100 °C": "0%", "400 °C": "1%"}, "sets_the_barrier_in": ["DD-PBE0", "HISS"]}], "long-range_barrier_eV": {"r²SCAN": 1.03, "HSE06": 1.08, "DD-PBE0": 1.08, "HISS": 1.26, "HSE06, relaxed": 1.09}, "its_range_across_methods": {"eV": 0.22, "percent_of_their_mean": 20}, "that_barrier_plus_the_lowest_site's_formation_energy_eV": {"r²SCAN": -0.09, "HSE06": 0.11, "DD-PBE0": 0.45, "HISS": 0.57, "HSE06, relaxed": 0.16}, "level_(+1/−1)_between_the_lowest_forms,_with_H⁻_alone_at_−1,_from_the_conduction_edge_eV": {"r²SCAN": 0.87, "HSE06": 0.73, "DD-PBE0": 0.38, "HISS": 0.3, "HSE06, relaxed": 0.69}, "that_level_with_the_lower_of_H⁻_and_a_hydroxyl_beside_two_trapped_electrons_eV": {"r²SCAN": 0.56, "HSE06": 0.34, "DD-PBE0": 0.0, "HISS": -0.04, "HSE06, relaxed": 0.29}, "methods_agree_on_that_one's_sign": false, "diffusivity": {"100 °C": {"log10_of_D_in_cm²/s": {"r²SCAN": -14.2, "HSE06": -14.8, "DD-PBE0": -14.9, "HISS": -16.0, "HSE06, relaxed": -15.0}, "range_in_decades": 1.7, "log10_of_D_at_the_edge": {"r²SCAN": -14.2, "HSE06": -14.8, "DD-PBE0": -15.0, "HISS": -16.9, "HSE06, relaxed": -15.0}, "proton's_over_deuteron's_in_r²SCAN": 2.6}, "200 °C": {"log10_of_D_in_cm²/s": {"r²SCAN": -11.6, "HSE06": -12.0, "DD-PBE0": -12.1, "HISS": -12.9, "HSE06, relaxed": -12.1}, "range_in_decades": 1.3, "log10_of_D_at_the_edge": {"r²SCAN": -11.6, "HSE06": -12.0, "DD-PBE0": -12.1, "HISS": -13.6, "HSE06, relaxed": -12.1}, "proton's_over_deuteron's_in_r²SCAN": 1.9}, "300 °C": {"log10_of_D_in_cm²/s": {"r²SCAN": -9.9, "HSE06": -10.2, "HISS": -11.0}, "range_in_decades": 1.0, "log10_of_D_at_the_edge": {"r²SCAN": -9.9, "HSE06": -10.2}, "proton's_over_deuteron's_in_r²SCAN": 1.7}, "400 °C": {"log10_of_D_in_cm²/s": {"r²SCAN": -8.7, "HSE06": -8.9, "DD-PBE0": -9.0, "HISS": -9.6, "HSE06, relaxed": -9.0}, "range_in_decades": 0.8, "log10_of_D_at_the_edge": {"r²SCAN": -8.7, "HSE06": -8.9, "DD-PBE0": -9.0, "HISS": -9.9, "HSE06, relaxed": -9.0}, "proton's_over_deuteron's_in_r²SCAN": 1.6}}, "Arrhenius_fit_of_D": {"activation_energy_eV": {"r²SCAN": 0.91, "HSE06": 0.97, "DD-PBE0": 0.98, "HISS": 1.06, "HSE06, relaxed": 0.99}, "log10_of_D0_in_cm²/s": {"r²SCAN": -1.9, "HSE06": -1.6, "DD-PBE0": -1.6, "HISS": -1.6, "HSE06, relaxed": -1.6}}, "notes": ["The defect was undone at 57 minima of charge +1, and the film gained under 0.05 eV at each.", "At 1 of these sites and saddles the modes failed, or didn't suit a minimum or a saddle, so the others' stand in."], "run_times": ["rough r²SCAN relaxations of a search, in our DFT code, 63 runs (145 atoms): 36 to 317 s each on 4 vCPUs (AMD EPYC, Intel Xeon).", "rough r²SCAN searches for saddles, from guesses or nudged elastic bands, with their descents, in our DFT code, 367 runs (146 atoms): 93 to 2,676 s each on 4 vCPUs (AMD EPYC, Intel Xeon).", "r²SCAN relaxation and single point, in our DFT code, 8 runs (146 atoms): 125 to 340 s each on 8 vCPUs (AMD EPYC, Intel Xeon).", "single points in HSE06, DD-PBE0, HISS, with the search for lower states, in our DFT code, 20 runs (146 atoms): 37 to 66 s each on one H100.", "HSE06 relaxation and single point, in our DFT code, 8 runs (146 atoms): 21 to 32 s each on one H100.", "the whole cell's rough r²SCAN force constants, by finite differences, in our DFT code, 20 runs (146 atoms): 106 to 154 s each on one H100.", "r²SCAN saddle search and single point, in our DFT code, 12 runs (146 atoms): 151 to 653 s each on 8 vCPUs (AMD EPYC, Intel Xeon).", "HSE06 saddle search and single point, in our DFT code, 12 runs (146 atoms): 25 to 71 s each on one H100.", "the molecule H₂ in each method, in our DFT code (2 atoms): 61 s on one H200."]}